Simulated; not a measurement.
{"formula": "Sc4Mg3Cu", "space_group": "P4/mmm", "property": "relaxed structure and formation energy", "method": {"name": "r²SCAN", "program": "dft", "known_error": "On alloys and other crystals with few anions or none in our tests, it missed measured formation enthalpies by 0.05 eV per atom and volumes by 1.5% on average. Its competing phases and elements may have used one too. Put on one zero, their energies agreed within 0.13 meV per atom in nine of ten, but about one magnetic run in fifty ended in another state."}, "notes": ["A learned potential took the relaxation's first steps, and DFT finished it. No distortion of lower symmetry was looked for, except any that an order of spins or orbitals brings, so the crystal may be unstable against one.", "The hull is built from a list of measured and predicted phases of these elements, in the same method. Most of those were relaxed by a learned potential and then loosely by DFT, which in a few left the potential's cell as it was.", "In our tests the cohesive energies of 22 transition metals missed by 0.4 eV per atom on average, and a compound carries its elements' errors in proportion.", "The states at the Fermi level are averaged over about 0.1 eV.", "A label such as Sc1 counts that element's sites, in the structure's order.", "The formation energy is relative to hcp Sc (ferromagnetic in r²SCAN, unlike the real metal; the moments lower that metal by about 40 meV per Sc atom), hcp Mg and fcc Cu.", "Our list of phases has no other structure of this formula, so none was compared."], "values": {"formation_energy_eV_per_atom": -0.081, "energy_above_hull_meV_per_atom": 19, "cohesive_energy_eV_per_atom": 3.22, "band_gap_eV": 0.0, "states_at_fermi_level_per_eV_per_atom": 0.77, "unenhanced_sommerfeld_coefficient_mJ_per_K2_per_mol_of_atoms": 1.81, "density_g_per_cm3": 3.0, "volume_Å3_per_atom": 21.88, "magnetic_order": "none", "dimensions_of_bonding": 3, "is_polar": false, "nearest_neighbours_Å": {"Sc–Cu": 2.78, "Sc–Mg": 3.18}, "neighbours": {"Sc1": "8 Mg (4 at 3.18 and 4 at 3.21 Å) and 4 Sc at 3.26 Å [cuboctahedron]", "Sc2": "4 Cu at 2.78 Å, 5 Sc (1 at 3.12 and 4 at 3.26 Å) and 4 Mg at 3.23 Å", "Mg1": "8 Sc at 3.21 Å and 4 Mg at 3.26 Å [cuboctahedron]", "Mg2": "8 Sc (4 at 3.18 and 4 at 3.23 Å) and 4 Mg at 3.26 Å [cuboctahedron]", "Cu": "8 Sc at 2.78 Å and 4 Cu at 3.26 Å"}, "shortest_distances_of_other_pairs_Å": {"Mg–Cu": 3.83}, "lowest_mixture_of_other_formulas": [{"formula": "ScMg", "space_group": "Pm-3m", "share_of_atoms": 0.5, "formation_energy_eV_per_atom": -0.039, "structure_is_from": "the Materials Project"}, {"formula": "Sc2Mg2Cu", "space_group": "I4/mmm", "share_of_atoms": 0.312, "formation_energy_eV_per_atom": -0.134, "structure_is_from": "Alexandria"}, {"formula": "Sc2Cu", "space_group": "Pnma", "share_of_atoms": 0.188, "formation_energy_eV_per_atom": -0.205, "structure_is_by_analogy": true}], "energy_above_that_mixture_meV_per_atom": 19}, "structure": {"cell": {"a": 3.255, "c": 16.517}, "sites": [["Sc", "2g", 0, 0, 0.1351], ["Sc", "2g", 0, 0, 0.4056], ["Mg", "1c", 0.5, 0.5, 0], ["Mg", "2h", 0.5, 0.5, 0.2682], ["Cu", "1d", 0.5, 0.5, 0.5]], "relaxed_in": "r²SCAN", "before_relaxation": {"source": "a calculated one from the Alexandria database", "space_group": "P4/mmm", "cell": {"a": 3.301, "c": 16.086}, "sites": [["Sc", "2g", 0, 0, 0.133], ["Sc", "2g", 0, 0, 0.4022], ["Mg", "1c", 0.5, 0.5, 0], ["Mg", "2h", 0.5, 0.5, 0.2653], ["Cu", "1d", 0.5, 0.5, 0.5]]}}, "notes_on_the_results": {"notes": ["The relaxed crystal is itself among the listed phases, one from Alexandria.", "No lower state came from starting with parallel or opposed spins."]}, "run_times": {"relaxation_and_ground_state": ["The learned potential PET-MAD, first guess at the structure, which DFT may not use (8 atoms): 13 s on 4 vCPUs (AMD EPYC).", "r²SCAN single point, 11 runs: from 6 s (8 atoms, 256 k-points, light settings) to 80 s (16 atoms, 128 k-points, spin-polarised, light settings) on 4 vCPUs, summing to 5.2 min.", "r²SCAN relaxation (8 atoms, 256 k-points, 5 steps): 8 s on 4 vCPUs (AMD EPYC 9R45).", "r²SCAN single point with band energies (8 atoms, 288 k-points, bands at 141 k-points): 11 s on 4 vCPUs (AMD EPYC).", "Together these used 23 vCPU-minutes."]}}